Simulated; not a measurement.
{"formula": "RbMgZnF6", "space_group": "Imma", "property": "magnetic ordering temperature, exchange couplings and magnons", "method": {"name": "r²SCAN linear response, with a classical Monte Carlo", "program": "The DFT code and UppASD 6.0.2"}, "notes": ["These values belong to the calculated collinear order, which may well not be the real one, and another order would have others.", "The spins are turned slightly, with all the electrons free to relax, and the energy is mapped on E = −Σ J e·e over pairs of unit vectors, so a positive J favours parallel spins.", "The Curie–Weiss temperature is much rougher than an ordering temperature, and can have the wrong sign where couplings compete.", "A coupling's neighbours are the number of such pairs that an atom of its first site has, on average.", "An element's sites are numbered as they come in the structure.", "The remaining notes are on the crystal's structure and ground state.", "Without a U, r²SCAN can turn an insulating oxide or halide with moments into a metal.", "r²SCAN can give a metal moments that are too large, or that the real one lacks, and can choose the wrong order."], "caution": "Some of these results are doubtful; see the notes after them.", "structure": {"cell": {"a": 7.109, "b": 7.366, "c": 10.1}, "sites": [["Rb", "4e", 0, 0.25, 0.6181], ["Mg", "4c", 0.25, 0.25, 0.25], ["Zn", "4a", 0, 0, 0], ["F", "4e", 0, 0.25, 0.3252], ["F", "4e", 0, 0.25, 0.9339], ["F", "16j", 0.1935, 0.0485, 0.1254]], "relaxed_in": "r²SCAN", "starting_structure": "a calculated one from the Alexandria database"}, "values": {"curie_temperature_K": 138, "mean_field_temperature_K": 207, "curie_weiss_temperature_K": 207, "model_keeps_the_order": true, "magnon_bandwidth_meV": 213, "spin_wave_stiffness_meV_Å2": 402, "exchange_stiffness_pJ_per_m": 1.2, "mean_spins_with_what_they_induce_μB": {"Zn": 1.0}, "chief_couplings": [{"pair": "Zn–Zn", "distance_Å": 3.68, "neighbours": 2, "J_meV": 15.6}, {"pair": "Zn–Zn", "distance_Å": 6.18, "neighbours": 4, "J_meV": 4.9}, {"pair": "Zn–Zn", "distance_Å": 7.19, "neighbours": 8, "J_meV": -0.4}, {"pair": "Zn–Zn", "distance_Å": 7.37, "neighbours": 2, "J_meV": 2.0}, {"pair": "Zn–Zn", "distance_Å": 8.01, "neighbours": 4, "J_meV": 0.7}]}, "ground_state": {"method": "r²SCAN", "program": "dft", "energy_above_hull_meV_per_atom": 29, "magnetic_order": "ferromagnetic"}, "notes_on_the_results": {"notes": ["No d or f shell in it has a moment of over 0.25 μB, so the model takes the atoms with the largest moments for its spins. Such moments needn't act as rigid spins, so its temperatures may be far off.", "An oxide or a halide without a gap is often a false metal, whose couplings can be far from the real crystal's.", "In this calculation it is a metal. The moments on F2 (0.13 μB) and F3 (0.13 μB) count as induced, and not as spins. Induced moments are by Hirshfeld's partitioning.", "All of one atom's couplings add up to: Zn +53.5 meV. The model fades them out between 12 and 24 Å, and each sum is of the faded ones, though the chief couplings are given whole.", "In the model this order is stable against every small turn, so no spiral, canting or other order lies lower.", "Moments this small change their size as they turn, which the model leaves out, so the temperatures may be wrong by a factor of two or more.", "The magnons are from linear spin-wave theory without anisotropy. Their stiffness is the geometric mean of three principal values that run from 340 to 560 meV Å². The higher magnons would be broadened by the electrons' spin flips. The model holds these small moments at a fixed size, so its magnons may be far off.", "The response is on a k-mesh of 343 points, with a smearing of 0.1 eV.", "A metal's distant couplings converge slowly. In our test on 142 metals of up to 16 atoms, by the force theorem, a k-mesh 1.5 times as fine, with the couplings faded out by 36 Å, changed the mean-field temperature by a median 1%. It changed those stiffnesses and magnon speeds that we would give as values by a median 3%, and one in ten by over 14%, and it reversed the order's stability against small turns in 9 of the metals."]}, "run_times": {"this_property": ["r²SCAN single point (18 atoms, 4×4×4 k-mesh, spin-polarised, light settings): 21 s on 4 vCPUs (Intel Xeon).", "r²SCAN single point with exchange couplings (18 atoms, 7×7×7 k-mesh, spin-polarised): 6.5 min on 8 vCPUs (Intel Xeon).", "UppASD, classical Heisenberg Monte Carlo temperature scan with the model's ground state and spin waves (2 spins and 434 couplings per cell, supercells of some thousands of spins): 2.1 min on 2 vCPUs (AMD EPYC).", "Together these used 57 vCPU-minutes."]}}